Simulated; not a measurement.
{"formula": "Zr3Co8Al", "space_group": "P3m1", "property": "electric field gradients and quadrupole couplings", "method": {"name": "r²SCAN", "program": "dft", "known_error": "In our tests on 74 crystals, none a known magnet or with a U, 83 quadrupole couplings lay typically 10% from the measured ones, but small ones can be far off, and in four salts with nearly degenerate d orbitals Fe's Mössbauer splittings were mostly 1.6 to 3 times too large."}, "notes": ["The gradients are for atoms at rest. Vzz is the tensor's principal value of largest size. A coupling is the size of eQVzz/h, for the isotope's tabulated quadrupole moment Q (Stone, IAEA, INDC(NDS)-0833, 2021). A site's number counts its element's sites in the structure's order.", "The gradients are those of the magnetic state, whose order, uneven filling of the orbitals or slight distortion can give a site a gradient or an asymmetry that the structure's symmetry forbids. Where it makes a site's atoms differ, the largest is given. An NQR line leaves out the hyperfine field of that order, which would split it.", "The remaining notes are on the crystal's structure and ground state.", "r²SCAN puts the magnetic metals Cr, Fe and Co too low in energy beside many of their compounds, so one that has been made can seem unstable, most of all where that element is among its competing phases.", "r²SCAN can give a metal moments that are too large, or that the real one lacks, and can choose the wrong order."], "caution": "The crystal's structure or ground state is in some doubt; see the notes after the results.", "structure": {"cell": {"a": 4.809, "c": 8.113}, "sites": [["Zr", "1a", 0, 0, 0], ["Zr", "1a", 0, 0, 0.3802], ["Zr", "1b", "1/3", "2/3", 0.5253], ["Co", "1c", "2/3", "1/3", 0.4404], ["Co", "1c", "2/3", "1/3", 0.9409], ["Co", "3d", 0.4981, 0.5019, 0.1896], ["Co", "3d", 0.8352, 0.1648, 0.6981], ["Al", "1b", "1/3", "2/3", 0.8861]], "relaxed_in": "r²SCAN", "starting_structure": "a guess, made by putting other elements into another crystal's structure, and relaxing or resizing it with learned potentials"}, "values": {"sites": {"Zr1": {"Vzz_1e21_V_per_m2": -1.2, "asymmetry": 0.0, "isotope": "91Zr", "quadrupole_coupling_size_MHz": 5.1, "highest_NQR_line_MHz": 1.53}, "Zr2": {"Vzz_1e21_V_per_m2": -1.49, "asymmetry": 0.0, "isotope": "91Zr", "quadrupole_coupling_size_MHz": 6.36, "highest_NQR_line_MHz": 1.91}, "Zr3": {"Vzz_1e21_V_per_m2": 0.33, "asymmetry": 0.0, "isotope": "91Zr", "quadrupole_coupling_size_MHz": 1.42, "highest_NQR_line_MHz": 0.425}, "Co1": {"Vzz_1e21_V_per_m2": -0.25, "asymmetry": 0.0, "isotope": "59Co", "quadrupole_coupling_size_MHz": 2.51, "highest_NQR_line_MHz": 0.539}, "Co2": {"Vzz_1e21_V_per_m2": -3.04, "asymmetry": 0.0, "isotope": "59Co", "quadrupole_coupling_size_MHz": 30.9, "highest_NQR_line_MHz": 6.62}, "Co3": {"Vzz_1e21_V_per_m2": 1.54, "asymmetry": 0.74, "isotope": "59Co", "quadrupole_coupling_size_MHz": 15.7, "highest_NQR_line_MHz": 3.16}, "Co4": {"Vzz_1e21_V_per_m2": -3.45, "asymmetry": 0.26, "isotope": "59Co", "quadrupole_coupling_size_MHz": 35.1, "highest_NQR_line_MHz": 7.47}, "Al": {"Vzz_1e21_V_per_m2": -0.06, "asymmetry": 0.0, "Vzz_axis": "along c (towards a neighbouring Zr)", "isotope": "27Al", "quadrupole_coupling_size_MHz": 0.205, "highest_NQR_line_MHz": 0.061}}}, "ground_state": {"method": "r²SCAN", "program": "dft", "energy_above_hull_meV_per_atom": 76, "magnetic_order": "antiferromagnetic", "kind_of_order_is_decided_in_this_method": false}, "notes_on_the_results": {"notes": ["By Löwdin's projections, Al's p orbital along the axis of Vzz holds 0.94 electrons, and the two across it 0.92 each on average. These counts move charge from anions to cations, so they compare only between sites with like neighbours, and to about 0.03 electron. In our tests an imbalance of under 0.2 electron followed the gradient poorly.", "At Zr1, Zr2, Zr3, Co1, Co2, Co3 and Co4, a coarser mesh of k-points may change the gradient by up to a quarter, or by 0.04 × 10²¹ V/m² where it is small.", "The remaining notes are on the crystal's structure and ground state.", "Another structure of this formula, one from the Materials Project in space group R3m, lies 11 meV per atom below the crystal.", "The magnetic order is undecided, since the lowest states are too close to rank with confidence."]}, "run_times": {"this_property": ["r²SCAN single point with electric field gradients, 2 runs (24 atoms, spin-polarised): 93 s (300 k-points) and 2.9 min (676 k-points) on 16 vCPUs (AMD EPYC).", "r²SCAN single point (24 atoms, 400 k-points, spin-polarised): 2.0 min on 16 vCPUs (AMD EPYC).", "Together these used 1.7 vCPU-hours."]}}